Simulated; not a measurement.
{"formula": "SrInP", "space_group": "Pnma", "property": "electric field gradients and quadrupole couplings", "method": {"name": "r²SCAN+rVV10", "program": "dft", "known_error": "In our tests on 74 crystals, 83 quadrupole couplings of various elements lay typically 10% from the measured ones, and within 25% four times in five, though small ones can be far off."}, "notes": ["The gradients are for atoms at rest. Vzz is the tensor's principal value of largest size. A coupling is the size of eQVzz/h, for the isotope's tabulated quadrupole moment Q (Stone, IAEA, INDC(NDS)-0833, 2021).", "Spin–orbit coupling is left out, which can move the gradients at and beside In. In our tests it moved some heavy elements' by next to nothing, and Bi's in Bi₂Se₃ by over half."], "caution": "Some of these results are doubtful; see the notes after them.", "structure": {"cell": {"a": 7.426, "b": 4.793, "c": 9.206}, "sites": [["Sr", "4c", 0.1308, 0.25, 0.1613], ["In", "4c", 0.4887, 0.25, 0.9203], ["P", "4c", 0.1492, 0.25, 0.8276]], "relaxed_in": "r²SCAN+rVV10", "starting_structure": "a guess, made by putting other elements into a known structure and scaling its cell"}, "values": {"sites": {"Sr": {"Vzz_1e21_V_per_m2": 3.16, "asymmetry": 0.04, "isotope": "87Sr", "quadrupole_coupling_size_MHz": 23.3, "highest_NQR_line_MHz": 3.88}, "In": {"Vzz_1e21_V_per_m2": 12.0, "asymmetry": 0.4, "Vzz_axis": "at 68° to its shortest bond (to P)", "isotope": "115In", "quadrupole_coupling_size_MHz": 224, "highest_NQR_line_MHz": 36.8}, "P": {"Vzz_1e21_V_per_m2": 6.87, "asymmetry": 0.41}}}, "ground_state": {"method": "r²SCAN+rVV10", "program": "dft", "energy_above_hull_meV_per_atom": 20, "magnetic_order": "none"}, "notes_on_the_results": {"notes": ["By Löwdin's projections, In's p orbital along the axis of Vzz holds 0.56 electrons, and the two across it 0.73 each on average. These counts move charge from anions to cations, so they compare only between sites with like neighbours, and to about 0.03 electron. In our tests an imbalance of under 0.2 electron followed the gradient poorly.", "At Sr and P, a coarser mesh of k-points may change the gradient by up to a quarter, or by 0.04 × 10²¹ V/m² where it is small."]}, "run_times": {"this_property": ["r²SCAN+rVV10 single point with electric field gradients, 2 runs (12 atoms): 8 s (280 k-points) and 9 s (540 k-points) on 16 vCPUs (AMD EPYC).", "r²SCAN+rVV10 single point (12 atoms, 280 k-points): 12 s on 16 vCPUs (AMD EPYC).", "Together these used 7.7 vCPU-minutes."]}}